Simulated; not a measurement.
{"material": "amorphous Si₆₉Ca₃₁ oxynitride with 10% N", "family": "silicate glasses and oxynitrides", "design": {"base": "Si", "second": "Ca", "second_percent": 31, "third": null, "third_percent": 0, "fourth": null, "fourth_percent": 0, "nitrogen": 10}, "nominal_atomic_percent": {"Ca": 11.88, "N": 6.17, "O": 55.51, "Si": 26.44}, "method": "One cell of this glass, which learned potentials quenched from the melt and DFT then relaxed. One cell's values scatter about the glass's. Springs kept the hot anions from pairing. So fast a quench leaves more disorder than a real glass has, and the composition may really crystallise or unmix. VASP then calculated the cells in r²SCAN+rVV10 at one k-point, without spin. A cell counts as relaxed if no force is over 0.15 eV/Å. A learned potential proposes how the ions follow a strain or a field, and directions in which it slides are pinned. That can leave one cell's modulus a fifth too high. The moduli are Voigt's averages, an upper bound. Neighbours are counted within 1.32 times the cation's usual distance to its three nearest anions, and their means are over the cations. The mean bond length averages each kind of bond's median. The formation energy is from the elements' crystals and molecules, whose runs had their own cutoff and k-meshes, with no correction. The electrons' responses are plain r²SCAN's. The spectrum is of independent electrons on a finer mesh, with the empty bands raised by HSE06's shift. Tauc's line is fitted where α is 30,000 to 200,000 per cm, and no gap is given where it ends well below the cells' lowest transitions. The index is at 633 nm, from ε∞ in a finite field, with that spectrum's dispersion.", "check_against_measurements": {"summary": "Against measurements on dense films and bulk glasses of oxides and oxynitrides, this method's mean error, and its root-mean-square error in a change, were: density 1% low and 5% (45 cases); Young's modulus 18% low and 21% (29 cases); index 1% high and 3% (34 cases); dielectric constant κ 3% low and 37% (76 cases); Tauc gap 13% low and 23% (31 cases, and 1 with no value). Over amorphous materials of all sorts, they were 1% high and 2% for 50 bond lengths, and 1% high and 13% for 53 coordination numbers. No formation energy or thermal conductivity was compared.", "properties": {"density": {"bar": "met", "least_change_taken_as_resolved": "12%"}, "Young's modulus": {"bar": "missed, with an error in a change of 21% (23% among films), against a bar of 11% and 64% for predicting no change", "least_change_taken_as_resolved": "26%"}, "refractive index": {"bar": "missed, with an error in a change of 4.1% among films, against a bar of 3.5% and 19% for predicting no change", "least_change_taken_as_resolved": "7%"}, "dielectric constant κ": {"bar": "missed, with an error in a change of 37% (45% among films), against a bar of 15% and 90% for predicting no change", "least_change_taken_as_resolved": "45%"}, "Tauc gap": {"bar": "missed, with an error in a change of 23%, against a bar of 9% and 39% for predicting no change", "least_change_taken_as_resolved": "26%"}, "mean bond length": {"bar": "missed, with an error in a change of 2.7% among films, against a bar of 2% and 22% for predicting no change", "least_change_taken_as_resolved": "4%"}, "mean coordination number": {"bar": "missed, with an error in a change of 13% (15% among films), against a bar of 10% and 69% for predicting no change", "least_change_taken_as_resolved": "17%"}}}, "atoms_in_the_cell": {"Ca": 11, "N": 6, "O": 54, "Si": 26}, "density_g_per_cm3": 2.66, "youngs_modulus_gpa": 73.997, "mean_coordination": 4.622, "mean_bond_length_angstrom": 1.939, "formation_energy_ev_per_atom": -2.892, "static_dielectric_constant": 7.086, "refractive_index": 1.626, "tauc_gap_ev": 5.936, "bulk_modulus_gpa": 55.351, "shear_modulus_gpa": 28.969, "electronic_dielectric_constant": 2.599, "hse06_gap_between_levels_at_gamma_ev": 4.79, "failures": [], "structure_from_the_learned_potential": {"cubic_cell_side_angstrom": 11.005, "positions_angstrom": {"Ca": [[10.41, 2.166, 9.387], [9.311, 10.33, 3.189], [0.996, 3.578, 1.338], [9.533, 5.603, 6.402], [10.811, 9.745, 8.598], [0.841, 3.522, 5.276], [3.898, 9.999, 10.726], [3.66, 5.633, 6.496], [6.477, 0.698, 4.878], [2.063, 7.525, 9.911], [6.25, 4.723, 3.734]], "N": [[8.023, 9.665, 1.01], [1.309, 1.474, 0.213], [9.134, 0.186, 9.918], [8.201, 10.031, 5.882], [7.824, 7.195, 6.61], [3.75, 1.215, 9.61]], "O": [[2.111, 10.67, 4.113], [4.527, 1.326, 7.023], [4.278, 9.535, 3.442], [10.035, 5.224, 2.183], [7.479, 6.866, 0.459], [5.467, 6.573, 7.923], [9.95, 3.452, 0.331], [5.347, 10.501, 1.175], [1.611, 3.106, 9.35], [3.602, 7.95, 6.742], [1.856, 5.532, 5.039], [9.048, 1.213, 4.858], [7.155, 1.234, 0.371], [5.689, 5.472, 5.687], [9.028, 7.736, 2.491], [7.593, 4.412, 1.461], [10.864, 10.604, 5.217], [9.694, 3.718, 5.208], [1.983, 10.109, 6.789], [9.979, 8.632, 10.33], [7.267, 0.259, 2.914], [3.273, 3.34, 0.259], [1.474, 8.126, 5.297], [1.633, 7.216, 2.897], [1.492, 9.903, 10.274], [9.2, 2.799, 2.796], [1.943, 2.895, 3.26], [7.103, 4.844, 9.912], [4.08, 8.463, 9.202], [5.576, 3.104, 8.587], [1.083, 7.966, 7.915], [6.369, 0.624, 8.922], [10.552, 6.646, 4.38], [2.457, 5.576, 8.612], [2.393, 10.444, 1.613], [6.132, 8.526, 4.881], [4.482, 3.586, 2.573], [2.803, 3.521, 7.09], [10.642, 10.479, 1.169], [7.467, 4.67, 7.454], [1.909, 1.458, 5.953], [6.371, 8.059, 2.383], [3.242, 7.863, 0.858], [3.996, 1.086, 3.063], [8.155, 5.72, 4.003], [5.994, 9.107, 7.328], [5.293, 5.24, 0.743], [2.841, 5.394, 1.636], [8.073, 2.541, 9.125], [4.277, 6.979, 3.294], [3.985, 2.786, 4.972], [0.281, 4.3, 7.474], [7.131, 2.858, 4.548], [10.107, 0.704, 7.384]], "Si": [[7.046, 3.756, 8.741], [4.027, 4.376, 1.207], [2.041, 8.47, 6.768], [7.698, 1.031, 9.842], [7.723, 8.078, 1.516], [4.847, 8.109, 7.886], [6.87, 5.385, 0.368], [6.826, 10.963, 1.389], [1.709, 4.252, 8.198], [9.148, 3.916, 1.612], [3.341, 2.184, 6.343], [9.393, 6.315, 3.257], [3.487, 2.577, 3.422], [8.72, 2.761, 4.386], [5.288, 8.283, 3.54], [1.425, 10.929, 5.515], [2.578, 2.116, 10.319], [3.052, 6.982, 2.134], [9.422, 9.939, 0.025], [1.184, 6.829, 4.397], [9.463, 0.127, 6.052], [6.644, 6.037, 6.855], [7.192, 8.704, 6.203], [3.239, 10.652, 2.958], [1.158, 10.837, 0.543], [5.032, 1.531, 8.639]]}}, "structure_relaxed_by_dft": {"cubic_cell_side_angstrom": 10.978, "positions_angstrom": {"Ca": [[10.393, 2.153, 9.351], [9.287, 10.294, 3.191], [0.972, 3.567, 1.292], [9.546, 5.601, 6.436], [10.765, 9.694, 8.582], [0.836, 3.52, 5.249], [3.882, 9.991, 10.69], [3.668, 5.601, 6.482], [6.471, 0.694, 4.894], [2.082, 7.495, 9.913], [6.213, 4.721, 3.718]], "N": [[7.974, 9.644, 1.001], [1.286, 1.449, 0.192], [9.114, 0.175, 9.888], [8.211, 9.994, 5.871], [7.828, 7.169, 6.605], [3.697, 1.207, 9.514]], "O": [[2.165, 10.628, 4.135], [4.549, 1.324, 6.953], [4.307, 9.519, 3.449], [10.007, 5.191, 2.153], [7.467, 6.843, 0.442], [5.466, 6.545, 7.912], [9.891, 3.404, 0.315], [5.298, 10.514, 1.204], [1.575, 3.153, 9.393], [3.598, 7.927, 6.728], [1.889, 5.506, 5.007], [8.991, 1.227, 4.885], [7.134, 1.23, 0.361], [5.681, 5.474, 5.663], [9.024, 7.711, 2.469], [7.548, 4.385, 1.452], [10.845, 10.613, 5.162], [9.664, 3.727, 5.213], [1.962, 10.084, 6.791], [9.922, 8.587, 10.308], [7.255, 0.266, 2.922], [3.281, 3.291, 0.27], [1.444, 8.092, 5.309], [1.635, 7.226, 2.89], [1.478, 9.841, 10.267], [9.159, 2.782, 2.805], [1.907, 2.885, 3.221], [7.111, 4.815, 9.869], [4.075, 8.448, 9.185], [5.562, 3.09, 8.551], [1.079, 7.936, 7.924], [6.344, 0.607, 8.891], [10.538, 6.588, 4.359], [2.478, 5.585, 8.622], [2.389, 10.442, 1.628], [6.146, 8.49, 4.874], [4.441, 3.635, 2.574], [2.808, 3.506, 7.14], [10.6, 10.438, 1.175], [7.462, 4.637, 7.407], [1.905, 1.468, 5.947], [6.358, 8.014, 2.374], [3.274, 7.894, 0.872], [4.005, 1.114, 3.095], [8.117, 5.696, 3.96], [5.994, 9.081, 7.312], [5.266, 5.24, 0.692], [2.811, 5.412, 1.568], [8.06, 2.509, 9.067], [4.264, 6.947, 3.294], [3.919, 2.873, 4.972], [0.297, 4.313, 7.46], [7.084, 2.864, 4.554], [10.132, 0.698, 7.368]], "Si": [[7.04, 3.734, 8.695], [4.003, 4.378, 1.177], [2.035, 8.442, 6.771], [7.679, 1.014, 9.805], [7.707, 8.052, 1.506], [4.848, 8.081, 7.871], [6.85, 5.365, 0.346], [6.796, 10.948, 1.4], [1.71, 4.265, 8.215], [9.103, 3.88, 1.605], [3.333, 2.201, 6.338], [9.373, 6.282, 3.236], [3.461, 2.605, 3.416], [8.677, 2.773, 4.397], [5.291, 8.247, 3.543], [1.431, 10.911, 5.504], [2.556, 2.102, 10.283], [3.051, 6.982, 2.123], [9.384, 9.907, 0.028], [1.192, 6.802, 4.385], [9.457, 0.13, 6.042], [6.644, 6.018, 6.832], [7.201, 8.674, 6.196], [3.272, 10.637, 2.954], [1.145, 10.794, 0.554], [5.013, 1.518, 8.587]]}}, "run_times": ["melt and quench on the learned potential PET-MAD-S 1.6 (with VASP's single points, to correct its pressure), 6 runs (97 to 99 atoms): 5,575 to 8,049 s each on 4 vCPUs (AMD EPYC).", "r²SCAN+rVV10 relaxation in VASP, 6 runs (97 to 99 atoms): 322 to 678 s each on 16 vCPUs (AMD EPYC, Intel Xeon).", "r²SCAN response to a field in VASP, 4 runs (97 to 99 atoms): 1,459 to 1,830 s each on 16 vCPUs (AMD EPYC).", "r²SCAN+rVV10 force constants in VASP, 4 runs (97 to 99 atoms): 632 to 898 s each on 16 vCPUs (AMD EPYC).", "r²SCAN+rVV10 elastic constants in VASP, 6 runs (97 to 99 atoms): 748 to 2,050 s each on 16 vCPUs (AMD EPYC, Intel Xeon).", "HSE06 levels in VASP, 4 runs (97 to 99 atoms): 143 to 193 s each on 16 vCPUs (AMD EPYC).", "r²SCAN optical spectrum in VASP, 4 runs (97 to 99 atoms): 381 to 610 s each on 16 vCPUs (AMD EPYC, Intel Xeon).", "r²SCAN response to a field in VASP (again, by damped steps, as the Born charges had missed their sum rule) (99 atoms): 2,820 s on 16 vCPUs (AMD EPYC)."]}